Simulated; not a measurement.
{"material": "amorphous Si₃₉Ti₃₁Nb₃₀ oxide", "nominal_atomic_percent": {"Nb": 9.52, "O": 68.25, "Si": 12.38, "Ti": 9.84}, "how_its_cells_were_made": "The learned potential PET-MAD-S 1.6 cooled 6 melts of about 103 atoms (starting temperature 3700 to 4300 K) at 81 to 95 K/ps, with its pressure corrected to DFT's, to 45% of their starting temperature, and then to 300 K in a few ps. VASP, in r²SCAN+rVV10 without spin, then relaxed each glass's atoms and volume at 0 K. Springs kept the hot anions from pairing. So fast a quench leaves more disorder than a real glass has, and the composition may really crystallise or unmix.", "cell": "Number 5 of 6. One cell's values scatter about the glass's.", "atoms_in_the_cell": {"Nb": 10, "O": 71, "Si": 13, "Ti": 10}, "structure": {"method": "A learned potential's quench, last relaxed in r²SCAN+rVV10 by our DFT code.", "cubic_cell_side_angstrom": 11.504, "positions_angstrom": {"Nb": [[4.72, 6.19, 10.19], [11.32, 3.26, 8.62], [10.37, 2.95, 5.06], [2.55, 10.78, 1.78], [8.51, 5.76, 3.99], [8.9, 2.33, 11.17], [2.18, 6.13, 3.75], [4.63, 9.13, 4.16], [2.45, 3.05, 5.33], [3.47, 3.38, 1.83]], "O": [[11.27, 0.97, 8.29], [4.63, 8.67, 6.14], [8.41, 5.22, 2.05], [2.27, 9.49, 5.0], [6.87, 0.36, 6.11], [11.19, 9.14, 0.4], [2.58, 4.26, 0.33], [4.48, 2.65, 8.23], [8.83, 11.31, 4.36], [10.22, 7.04, 1.64], [8.41, 5.33, 8.22], [1.09, 0.01, 0.64], [6.11, 5.21, 10.8], [8.44, 4.25, 11.32], [1.43, 0.34, 3.17], [10.12, 4.51, 4.17], [8.68, 2.16, 5.42], [5.96, 4.69, 7.51], [1.18, 6.68, 2.33], [10.58, 10.96, 2.22], [3.56, 5.21, 2.63], [5.23, 7.6, 9.08], [3.35, 2.78, 3.71], [3.79, 7.3, 3.85], [10.39, 1.53, 0.69], [3.9, 10.7, 0.44], [6.91, 7.05, 6.85], [9.54, 7.11, 4.49], [0.86, 3.02, 10.3], [0.02, 8.74, 6.39], [9.48, 6.51, 10.43], [1.93, 9.12, 1.81], [3.37, 1.45, 1.34], [1.53, 2.75, 7.58], [3.03, 0.44, 8.52], [10.58, 3.44, 6.86], [5.77, 0.43, 8.44], [3.6, 4.21, 6.36], [0.72, 2.26, 5.12], [3.98, 6.88, 0.25], [1.5, 7.06, 5.22], [10.27, 9.99, 8.16], [11.27, 4.73, 0.43], [5.13, 8.61, 2.37], [1.11, 2.84, 1.64], [10.39, 1.89, 3.36], [7.81, 4.92, 5.6], [6.81, 1.37, 3.68], [9.92, 7.42, 7.96], [9.98, 11.36, 10.29], [6.06, 5.88, 1.84], [5.21, 3.49, 1.32], [0.92, 11.29, 6.18], [1.57, 4.53, 4.47], [9.76, 2.7, 9.49], [7.68, 2.65, 1.52], [4.53, 1.4, 10.49], [6.87, 9.77, 7.79], [8.76, 9.2, 2.92], [2.97, 1.17, 5.89], [11.0, 5.11, 8.84], [8.52, 0.39, 8.12], [8.9, 9.06, 6.07], [7.57, 1.39, 10.65], [0.06, 8.79, 3.74], [3.74, 10.75, 3.5], [3.78, 5.09, 8.94], [7.1, 7.03, 4.01], [8.17, 0.07, 1.82], [5.83, 0.73, 1.27], [6.4, 9.55, 4.48]], "Si": [[4.5, 0.72, 0.41], [9.69, 6.11, 8.86], [7.3, 5.47, 7.04], [9.99, 11.47, 8.67], [4.45, 4.17, 7.75], [9.1, 10.76, 2.86], [7.78, 0.92, 4.91], [7.05, 11.38, 7.64], [7.08, 1.25, 2.08], [4.44, 1.2, 8.89], [0.92, 8.56, 5.11], [10.1, 8.78, 7.12], [1.03, 3.72, 0.23]], "Ti": [[4.63, 6.88, 2.03], [6.91, 4.46, 0.99], [2.1, 11.37, 4.85], [9.73, 5.68, 0.54], [10.91, 10.88, 0.29], [5.82, 8.35, 7.45], [0.02, 1.38, 2.18], [0.06, 8.19, 2.0], [1.59, 0.92, 7.49], [8.08, 8.55, 4.49]]}}, "density": {"method": "The volume that VASP's r²SCAN+rVV10 gave after the learned potential's quench.", "known_error": "It was 4% from the measured density (root mean square) in 45 oxide glasses and dense films.", "g_per_cm3": 3.17}, "thermal_conductivity": {"method": "Calculated by the harmonic theory of Allen and Feldman, in r²SCAN+rVV10 without spin, by our plane-wave PAW DFT code. That relaxed the cell's atoms again at its volume, to 0.003 eV/Å, and found its force constants by perturbation theory, at 500 eV and Γ. They were interpolated to 4×4×4 wavevectors, with the long-ranged forces of the Born charges. A mode's diffusivity sums its couplings to the others by the heat flux, and we gave that sum's delta function a Gaussian's standard deviation of 1.2 meV, which is four spacings of the lower half of the modes. The modes have Bose–Einstein statistics, and the structure is frozen at every temperature. Anharmonicity, the long free paths of sound waves, any electrons' heat and a film's interfaces are left out.", "known_error": "It usually reads low, and it failed its check on films. For about 55 bulk oxide glasses at room temperature, it gave a median 0.8 of the measured value, and 0.65 to 1.1 for eight in ten. About a quarter of those were measured as diffusivities, which we multiplied by our own heat capacities. For 19 oxide and nitride films the median was 0.8 too, but that range was 0.5 to 1.6, and it predicted the changes between one laboratory's films no better than assuming none. In–Zn and In–Ga–Zn oxides read 0.45 to 0.75, and no oxide of Hf or Zr could be checked. Other temperatures are nearly unchecked, and the cold values can be much lower still, as Si₃N₄'s was at 100 K.", "at_300_k_w_per_m_k": 0.83, "along_x_y_and_z_at_300_k_w_per_m_k": [0.727, 0.802, 0.961], "by_temperature_w_per_m_k": {"100 K": 0.424, "150 K": 0.58, "200 K": 0.69, "250 K": 0.77, "300 K": 0.83, "400 K": 0.911, "500 K": 0.959, "600 K": 0.99}}, "dielectric_response": {"method": "Perturbation theory in r²SCAN+rVV10 by our DFT code, on a shifted 2×2×2 mesh, with the ions' part from the harmonic modes at Γ. One soft mode can dominate that part in a cell.", "known_error": "These weren't themselves checked against measurements. In 356 oxide cells both constants were a median 2% above those of a method in VASP, whose static constant erred by about 25% against measured oxides. That one was 1.6 to 1.8 times too high for five of nine films with much La or Zr, and only 0.4 to 0.6 of the four highest measured constants, those of Nb₂O₅, SrTa₂O₆, LaLuO₃ and a bismuth borate.", "electronic_dielectric_constant": 3.45, "static_dielectric_constant": 11.9, "mean_born_charges_e": {"Nb": 5.64, "O": -2.13, "Si": 3.8, "Ti": 4.54}}, "run_times": ["r²SCAN+rVV10 relaxation, perturbation theory with a field and Allen–Feldman sums in our DFT code (104 atoms): 584 s on 16 vCPUs (AMD EPYC)."]}